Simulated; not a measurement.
{"formula": "Ag2SeS", "space_group": "Cm", "property": "plasma frequency and Fermi velocity", "method": {"name": "r²SCAN", "program": "The DFT code and BoltzTraP2 26.3.1", "known_error": "In our tests on 28 metals, its plasma frequencies missed the measured ones by 13% in the median and were mostly too high, most of all in the magnets Fe and FeSn, at 1.7 and 2.6 times the measured."}, "notes": ["BoltzTraP2 interpolated the bands from 694 irreducible k-points. The sums over the Fermi surface are at 300 K, without spin–orbit coupling. The plasma frequency is Drude's, unscreened. All electrons are taken to have one mean free path λ, which isn't calculated. Correlations that make electrons heavier are left out."], "values": {"plasma_frequency_eV": 3.32, "rms_fermi_velocity_1e5_m_per_s": 5.38, "resistivity_times_mean_free_path_1e-16_ohm_m2": 25.2, "lowest_plasma_frequency_eV": 2.14, "highest_plasma_frequency_eV": 3.94, "resistivity_times_mean_free_path_along_best_axis_1e-16_ohm_m2": 18.6, "resistivity_times_mean_free_path_along_worst_axis_1e-16_ohm_m2": 52.6}, "structure": {"cell": {"a": 7.251, "b": 3.707, "c": 6.718, "beta": 113.39}, "sites": [["Ag", "2a", 0, 0, 0], ["Ag", "2a", 0.4855, 0, 0.4767], ["Se", "2a", 0.1788, 0, 0.7372], ["S", "2a", 0.8111, 0, 0.2339]], "relaxed_in": "r²SCAN", "starting_structure": "a calculated one from the Open Quantum Materials Database"}, "ground_state": {"method": "r²SCAN", "program": "dft", "energy_above_hull_meV_per_atom": 55, "magnetic_order": "none"}, "notes_on_the_results": {"notes": ["The plasma frequency is 3.94 eV along b, 3.59 at 3° from [101] and 2.14 at 2° from [10−1], with a root mean square of 3.32. On their own k-mesh, these sums have 0.30 states per eV and atom at the Fermi level.", "The resistivity times λ is 18.6 × 10⁻¹⁶ Ω m² along b, 21.6 at 2° from [101] and 52.6 at 3° from [10−1], with a harmonic mean of 25.2."]}, "run_times": {"this_property": ["r²SCAN single point with band energies, 2 runs (4 atoms, 540 k-points): 17 s (bands at 270 k-points) and 18 s (bands at 320 k-points) on 4 vCPUs (AMD EPYC).", "r²SCAN single point with band energies (4 atoms, 540 k-points, bands at 694 k-points): 13 s on 16 vCPUs (AMD EPYC).", "BoltzTraP2, band interpolation and Boltzmann transport, 2 runs (4 atoms, 2 bands): 3 s (270 irreducible k-points) and 4 s (694 irreducible k-points) on 4 vCPUs (AMD EPYC).", "Together these used 6.3 vCPU-minutes."]}}